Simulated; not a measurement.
{"formula": "LaPd12Bi3", "space_group": "P4/mmm", "property": "Bader charges", "method": {"name": "r²SCAN, with Bader's analysis of the density", "program": "our DFT code", "known_error": "In our tests on over 100 crystals, our DFT code's and VASP's mean charges of an element differed by 0.01 e in the median, and by about 0.3 e at most, in perchlorates, where our DFT code's match a calculation with all the electrons."}, "notes": ["Sites are numbered by element in the order of the structure's list, and are given only where an element's atoms differ by 0.05 e or more.", "A Bader charge is not an oxidation state: in a salt it's usually smaller, and in an alloy it also counts how the atoms share the space.", "Our own script averages the atoms' charges, and gives any maximum of the density on a bond between two like atoms of a non-metal or metalloid to those atoms.", "Electrons between the atoms, as in an electride, count as an atom's unless the density has a maximum there.", "The values leave out spin–orbit coupling."], "values": {"mean_charges_e": {"La": 1.47, "Pd": -0.29, "Bi": 0.65}, "charges_of_unlike_sites_e": {"Pd1": -0.48, "Pd2": -0.2, "Pd3": -0.22, "Pd4": -0.36, "Pd5": -0.22}, "mean_basin_volumes_Å3": {"La": 17.9, "Pd": 17.2, "Bi": 19.0}}, "structure": {"cell": {"a": 4.152, "c": 16.302}, "sites": [["La", "1a", 0, 0, 0], ["Pd", "1c", 0.5, 0.5, 0], ["Pd", "1d", 0.5, 0.5, 0.5], ["Pd", "2h", 0.5, 0.5, 0.2569], ["Pd", "4i", 0, 0.5, 0.1307], ["Pd", "4i", 0, 0.5, 0.377], ["Bi", "1b", 0, 0, 0.5], ["Bi", "2g", 0, 0, 0.2522]], "relaxed_in": "r²SCAN", "starting_structure": "a calculated one from the Alexandria database"}, "ground_state": {"method": "r²SCAN", "program": "our DFT code", "energy_above_hull_meV_per_atom": 33, "magnetic_order": "none"}, "run_times": {"this_property": ["Our DFT code, r²SCAN single point with Bader charges (16 atoms, 768 k-points): 29 s on 16 vCPUs (AMD EPYC)."]}}